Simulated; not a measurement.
{"title": "The resistivity that dilute P adds to CoSi2", "method": "Plane-wave PAW DFT in our DFT code, at 570 eV with a Fermi–Dirac smearing of 0.1 eV. In a small cell of 81 sites, r²SCAN relaxed each defect from one or more shaken starts with no symmetry, and the lowest end was searched for lower electronic and magnetic states in each functional but LAK, which is run without spin, and only where r²SCAN finds no moment. A moment that gains under 0.01 eV is dropped. That form, and up to two within 0.2 eV of it, were then relaxed with their symmetry held in a large cell of 192 sites at the crystal's own lattice, which chose between them. The resistivity is that of a lone defect in the infinite metal, to all orders in the large cell's self-consistent potential (on 3×3×3 k-points), and is averaged over its equivalent sites and orientations. One at.% is one defect for each 100 of the crystal's atoms. PBEsol, RPBE and LAK take the same structure, scaled to their own volume of the crystal. It's the cold, dilute limit, with no phonons, clusters or Kondo effect, and with no spin–orbit coupling unless that is named.", "our tests": "In our r²SCAN tests on about ten symmetric defects in six good metals, a denser mesh or a smearing of 0.04 eV changed the resistivity by at most 2%, and a cell of half the size by at most 4% (or 5% for one very weak scatterer). On 28 impurities' places, about twice as many fresh starts of the same kinds found nothing lower by more than about 0.01 eV, but other kinds of start often did. The functionals' spread is no bound on the error. Every guest between the sites also had a separate search, which began with it in a host atom's place. That found a lower form for about one in twelve, all in compounds, and their records give that form or tell of it. About half of all the guests between the sites also had a wider search in VASP, which led to a form lower than ours for about 4% of them, so some of the rest probably have one too. Where H, B, C, N, O, F, P, S, Cl or Ar stands for a host atom, it was also searched from farther off that site. That found a lower form or pair at about one site in five, as their records say. Other guests had that search only in a few roomy hosts. About 600 of the searched sites also had a wider search in VASP, which led to a still lower form or pair at about 4% of them, so some of the rest probably have one too.", "lab check": "This method passed its lab check on elemental metals. The main method differed from the measured residual resistivities of 67 solutes and vacancies, in 12 elemental metals, by 30% on average, where our limit for passing is 35%. The 6 vacancies were off by a factor of 1.6 on average (5 too high), and the 12 solutes in cobalt by a factor of 1.6 on average (11 too low). The worst was a magnetic solute, too low by a factor of 4.9 in r²SCAN, but within a quarter in three other functionals. The main method differed from 6 less certain values, among them Ru's only two, by a factor of 2.3 on average. We found no measurement for Rh, Ir or a compound.", "host": {"formula": "CoSi2", "structure": "fluorite", "space group": "Fm-3m (225)", "a, b and c in r²SCAN, Å": [5.316, 5.316, 5.316]}, "defects": [{"defect": "P begun between the sites, with a host atom displaced", "the added resistivity in the dilute limit, in µΩ·cm per at.%, as a mean over directions": {"r²SCAN": 13.8, "PBEsol": 13.7, "RPBE": 13.9, "LAK": 14.0}, "the methods' range, as % of their mean": 2, "that resistivity from the small cell, in r²SCAN": {"relaxed": 14.3}, "the relaxed defect, in r²SCAN": {"nearest atoms' distances from it, Å (and those of their sites in the perfect crystal)": ["1 Co at 2.11 (0.20)", "4 Si at 2.37 (2.20)"], "largest move of a host atom, Å": 1.92, "swelling of the crystal at a fixed number of sites, Å³, from the stress": 14.4, "Bader charge, e": -1.43, "host atoms' median Bader charges, e": {"Co": -1.17, "Si": 0.58}}, "search": {"starts": 8, "of which ended in this form": 1, "next lowest ends, in r²SCAN": [{"eV higher, in the small cell": 1.46, "nearest atoms": {"Co": 4, "Si": 4}, "shortest distance, Å": 2.13}, {"eV higher, in the small cell": 2.09, "nearest atoms": {"Si": 7, "Co": 3}, "shortest distance, Å": 2.16}]}, "doubts": ["Some of these results are doubtful; see the notes after them."], "notes_on_the_results": {"doubts": ["A host atom has moved 1.92 Å from its site, so the name says only how the defect began, and the method is less reliable for it.", "In r²SCAN it lies 0.4 eV above two separate defects, P on the Co site and an extra Co atom, so it's probably only metastable against parting into those."]}}, {"defect": "P on the Co site", "the added resistivity in the dilute limit, in µΩ·cm per at.%, as a mean over directions": {"r²SCAN": 9.98, "PBEsol": 9.94, "RPBE": 10.2, "LAK": 10.2}, "the methods' range, as % of their mean": 3, "that resistivity from the small cell, in r²SCAN": {"relaxed": 10.0, "with the host's atoms left on their sites": 15.9}, "the relaxed defect, in r²SCAN": {"nearest atoms' distances from it, Å (and those of their sites in the perfect crystal)": ["8 Si at 2.46 (2.30)"], "largest move of a host atom, Å": 0.16, "swelling of the crystal at a fixed number of sites, Å³, from the stress": 6.5, "Bader charge, e": -1.66, "host atoms' median Bader charges, e": {"Co": -1.16, "Si": 0.58}}, "search": {"starts": 2, "of which ended in this form": 2}}, {"defect": "P on the Si site", "the added resistivity in the dilute limit, in µΩ·cm per at.%, as a mean over directions": {"r²SCAN": 0.642, "PBEsol": 0.634, "RPBE": 0.662, "LAK": 0.668}, "the methods' range, as % of their mean": 5, "that resistivity from the small cell, in r²SCAN": {"relaxed": 0.63, "with the host's atoms left on their sites": 0.959}, "the relaxed defect, in r²SCAN": {"nearest atoms' distances from it, Å (and those of their sites in the perfect crystal)": ["4 Co at 2.24 (2.30)", "6 Si at 2.70 (2.66)"], "largest move of a host atom, Å": 0.07, "swelling of the crystal at a fixed number of sites, Å³, from the stress": -1.1, "Bader charge, e": -0.36, "host atoms' median Bader charges, e": {"Co": -1.16, "Si": 0.58}}, "search": {"starts": 2, "of which ended in this form": 2}}], "where it sits": {"about": "Each place's energy over the lowest one's, in eV, with any host atom that it replaces returned to the crystal. Vibrations are left out, and this doesn't say how much dissolves. The energies depend on the host's chemical potentials, and are given at the two outer bounds, where one of its own point defects costs nothing. A compound that forms a second phase first can stop an eV or more short of either. A functional is left out if those defects lack it, or if in it they would form by themselves. A place that is lowest at both bounds is lowest at any composition, and otherwise these don't settle it.", "at the bound that is rich in Co": {"begun between the sites, with a host atom displaced": {"r²SCAN": 1.41, "PBEsol": 1.23, "RPBE": 1.18}, "on the Co site": {"r²SCAN": 1.02, "PBEsol": 0.88, "RPBE": 0.97}, "on the Si site": {"r²SCAN": 0.0, "PBEsol": 0.0, "RPBE": 0.0}}, "at the bound that is rich in Si": {"begun between the sites, with a host atom displaced": {"r²SCAN": 1.33, "PBEsol": 1.2, "RPBE": 1.11}, "on the Co site": {"r²SCAN": 0.0, "PBEsol": 0.0, "RPBE": 0.0}, "on the Si site": {"r²SCAN": 0.39, "PBEsol": 0.4, "RPBE": 0.38}}, "halfway between those": {"begun between the sites, with a host atom displaced": {"r²SCAN": 1.18, "PBEsol": 1.02, "RPBE": 0.95}, "on the Co site": {"r²SCAN": 0.31, "PBEsol": 0.24, "RPBE": 0.29}, "on the Si site": {"r²SCAN": 0.0, "PBEsol": 0.0, "RPBE": 0.0}}}, "series": ["The resistivity of P between the sites in conductors for wiring", "The resistivity of foreign atoms between the sites of CoSi2", "The resistivity of P in place of an atom in conductors for wiring", "The resistivity of foreign atoms on the Co site of CoSi2", "The resistivity of foreign atoms on the Si site of CoSi2"], "structures, in r²SCAN": {"crystal": {"primitive vectors, Å": [[0.0, 2.658, 2.658], [2.658, 0.0, 2.658], [2.658, 2.658, 0.0]], "atoms, Å": ["Co 0 0 0", "Si 1.329 1.329 1.329", "Si 3.987 3.987 3.987"], "supercell, in primitive vectors": [[4, 0, 0], [0, 4, 0], [0, 0, 4]]}, "P begun between the sites, with a host atom displaced": {"place in the crystal, Å": [0.0, 0.195, 0.0], "nearest atoms, from there": ["P 0 0 0", "Co 0 -2.115 0", "Si 1.423 1.251 1.423", "Si -1.423 1.251 -1.423", "Si -1.423 1.251 1.423", "Si 1.423 1.251 -1.423", "Si -1.543 -1.627 1.543", "Si 1.543 -1.627 -1.543", "Si 1.543 -1.627 1.543", "Si -1.543 -1.627 -1.543", "Co 2.663 2.483 0", "Co 0 2.483 -2.663", "Co 0 2.483 2.663", "Co -2.663 2.483 0", "Co 2.661 -0.161 2.661", "Co -2.661 -0.161 -2.661", "Co -2.661 -0.161 2.661", "Co 2.661 -0.161 -2.661", "Co -2.579 -2.876 0", "Co 0 -2.876 2.579", "Co 0 -2.876 -2.579", "Co 2.579 -2.876 0", "Si -1.331 3.833 -1.331", "Si 1.331 3.833 1.331", "Si 1.331 3.833 -1.331", "Si -1.331 3.833 1.331"]}, "P on the Co site": {"place in the crystal, Å": [0.0, 0.0, 0.0], "nearest atoms, from there": ["P 0 0 0", "Si 1.42 1.42 1.42", "Si -1.42 -1.42 1.42", "Si -1.42 1.42 -1.42", "Si -1.42 1.42 1.42", "Si 1.42 -1.42 -1.42", "Si 1.42 -1.42 1.42", "Si 1.42 1.42 -1.42", "Si -1.42 -1.42 -1.42", "Co 2.641 2.641 0", "Co -2.641 -2.641 0", "Co 2.641 0 2.641", "Co 0 -2.641 2.641", "Co -2.641 0 -2.641", "Co 0 2.641 -2.641", "Co 0 2.641 2.641", "Co -2.641 0 2.641", "Co -2.641 2.641 0", "Co 0 -2.641 -2.641", "Co 2.641 0 -2.641", "Co 2.641 -2.641 0"]}, "P on the Si site": {"place in the crystal, Å": [1.329, 1.329, 1.329], "nearest atoms, from there": ["P 0 0 0", "Co -1.291 -1.291 -1.291", "Co 1.291 1.291 -1.291", "Co 1.291 -1.291 1.291", "Co -1.291 1.291 1.291", "Si 0 0 2.695", "Si 0 2.695 0", "Si -2.695 0 0", "Si 2.695 0 0", "Si 0 -2.695 0", "Si 0 0 -2.695", "Si 2.652 2.652 0.002", "Si -2.652 -2.652 0.002", "Si 2.652 0.002 2.652", "Si -0.002 -2.652 2.652", "Si -2.652 0.002 -2.652", "Si -0.002 2.652 -2.652", "Si 0.002 2.652 2.652", "Si -2.652 -0.002 2.652", "Si -2.652 2.652 -0.002", "Si 0.002 -2.652 -2.652", "Si 2.652 -0.002 -2.652", "Si 2.652 -2.652 -0.002"]}}, "run_times": ["r²SCAN relaxation of the perfect crystal in our DFT code (3 atoms): 4 s on 8 vCPUs (AMD EPYC).", "r²SCAN relaxations from several starts, without symmetry, in our DFT code, 3 runs (81 to 82 atoms): 738 to 1,689 s each on 16 vCPUs (AMD EPYC).", "r²SCAN search for lower electronic states in our DFT code, 3 runs (81 to 82 atoms): 317 to 394 s each on 16 vCPUs (AMD EPYC).", "PBEsol stresses of the perfect crystal, for its volume, in our DFT code (3 atoms): 7 s on 8 vCPUs (AMD EPYC).", "PBEsol search for lower electronic states in our DFT code, 3 runs (81 to 82 atoms): 145 to 171 s each on 16 vCPUs (AMD EPYC).", "RPBE stresses of the perfect crystal, for its volume, in our DFT code (3 atoms): 8 s on 8 vCPUs (AMD EPYC).", "RPBE search for lower electronic states in our DFT code, 3 runs (81 to 82 atoms): 137 to 207 s each on 16 vCPUs (AMD EPYC).", "r²SCAN relaxation in our DFT code, 3 runs (192 to 193 atoms): 54 to 204 s each on 16 vCPUs (AMD EPYC).", "r²SCAN residual resistivity in our DFT code, 8 runs (81 to 193 atoms): 45 to 346 s each on 16 vCPUs (AMD EPYC).", "PBEsol residual resistivity in our DFT code, 3 runs (192 to 193 atoms): 166 to 295 s each on 16 vCPUs (AMD EPYC).", "RPBE residual resistivity in our DFT code, 3 runs (192 to 193 atoms): 169 to 212 s each on 16 vCPUs (AMD EPYC).", "LAK stresses of the perfect crystal, for its volume, in our DFT code (3 atoms): 12 s on 8 vCPUs (AMD EPYC).", "LAK residual resistivity in our DFT code, 3 runs (192 to 193 atoms): 207 to 253 s each on 16 vCPUs (AMD EPYC).", "r²SCAN single point on the perfect supercell in our DFT code, 2 runs (81 to 192 atoms): 10 to 12 s each on 16 vCPUs (AMD EPYC).", "PBEsol single point on the perfect supercell in our DFT code (192 atoms): 10 s on 16 vCPUs (AMD EPYC).", "RPBE single point on the perfect supercell in our DFT code (192 atoms): 10 s on 16 vCPUs (AMD EPYC).", "r²SCAN stresses of the perfect crystal, for its volume, in our DFT code (3 atoms): 13 s on 8 vCPUs (AMD EPYC)."]}